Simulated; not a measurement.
{"formula": "La3RuGa2", "space_group": "Pnma", "property": "electric field gradients and quadrupole couplings", "method": {"name": "r²SCAN", "program": "dft", "known_error": "In our tests on 74 crystals, 83 quadrupole couplings of various elements lay typically 10% from the measured ones, and within 25% four times in five, though small ones can be far off."}, "notes": ["The gradients are for atoms at rest. Vzz is the tensor's principal value of largest size. A coupling is the size of eQVzz/h, for the isotope's tabulated quadrupole moment Q (Stone, IAEA, INDC(NDS)-0833, 2021). A site's number counts its element's sites in the structure's order.", "At La1, La2, La3 and Ru, a coarser mesh of k-points may change the gradient by up to a quarter, or by 0.04 × 10²¹ V/m² where it is small."], "caution": "Some of these results are doubtful; see the notes after them.", "structure": {"cell": {"a": 12.534, "b": 4.662, "c": 11.051}, "sites": [["La", "4c", 0.0592, 0.25, 0.1122], ["La", "4c", 0.2325, 0.25, 0.7877], ["La", "4c", 0.3901, 0.25, 0.0558], ["Ru", "4c", 0.1072, 0.25, 0.3438], ["Ga", "4c", 0.28, 0.25, 0.4856], ["Ga", "4c", 0.4832, 0.25, 0.7945]], "relaxed_in": "r²SCAN", "starting_structure": "a calculated one from the Alexandria database"}, "values": {"sites": {"La1": {"Vzz_1e21_V_per_m2": 19.8, "asymmetry": 0.3, "isotope": "139La", "quadrupole_coupling_size_MHz": 98.8, "highest_NQR_line_MHz": 21.0}, "La2": {"Vzz_1e21_V_per_m2": -7.63, "asymmetry": 0.22, "isotope": "139La", "quadrupole_coupling_size_MHz": 38.0, "highest_NQR_line_MHz": 8.1}, "La3": {"Vzz_1e21_V_per_m2": 12.3, "asymmetry": 0.46, "isotope": "139La", "quadrupole_coupling_size_MHz": 61.3, "highest_NQR_line_MHz": 12.9}, "Ru": {"Vzz_1e21_V_per_m2": 13.9, "asymmetry": 0.67, "isotope": "101Ru", "quadrupole_coupling_size_MHz": 155, "highest_NQR_line_MHz": 43.2}, "Ga1": {"Vzz_1e21_V_per_m2": 2.35, "asymmetry": 0.81, "Vzz_axis": "at 76° to its shortest bond (to Ru)", "isotope": "69Ga", "quadrupole_coupling_size_MHz": 9.72, "highest_NQR_line_MHz": 5.36}, "Ga2": {"Vzz_1e21_V_per_m2": 6.8, "asymmetry": 0.35, "Vzz_axis": "at 85° to its shortest bond (to Ru)", "isotope": "69Ga", "quadrupole_coupling_size_MHz": 28.1, "highest_NQR_line_MHz": 14.3}}}, "ground_state": {"method": "r²SCAN", "program": "dft", "energy_above_hull_meV_per_atom": 56, "magnetic_order": "none"}, "notes_on_the_results": {"notes": ["By Löwdin's projections, Ga1's p orbital along the axis of Vzz holds 0.78 electrons, and the two across it 0.78 each on average; Ga2's p orbital along the axis of Vzz holds 0.68 electrons, and the two across it 0.79 each on average. These counts move charge from anions to cations, so they compare only between sites with like neighbours, and to about 0.03 electron. In our tests an imbalance of under 0.2 electron followed the gradient poorly.", "Where the asymmetry is near 1, Vzz's sign and axis say little."]}, "run_times": {"this_property": ["r²SCAN single point with electric field gradients, 2 runs (24 atoms): 48 s (144 k-points) and 86 s (320 k-points) on 16 vCPUs (Intel Xeon).", "r²SCAN single point (24 atoms, 144 k-points): 48 s on 16 vCPUs (AMD EPYC).", "Together these used 49 vCPU-minutes."]}}